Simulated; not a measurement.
{"formula": "BaFeP2O7", "space_group": "P2_1/c", "property": "effective masses", "method": {"name": "r²SCAN+U without spin–orbit coupling or phonons, as the bare bands' conductivity masses, averaged over each edge's carriers at 300 K", "program": "The DFT code and BoltzTraP2 26.3.1"}, "notes": ["A carrier's mass is the harmonic mean over directions.", "The distance to the next band is the least at one k-point, among the states within 0.1 eV of the edge.", "The moments are held in their order, which a real crystal may have lost at 300 K. Another order, even of nearly the same energy, can halve or double a heavy mass.", "Values are capped at 50 mₑ. A heavier mass is only rough, and the interpolation's noise can make it far too light.", "These masses can depend strongly on the U, and with the same U two codes differed by a quarter in one of our tests. Real carriers in such a crystal may hop as small polarons, which are left out.", "Coordinates of k are in the reciprocal axes of the conventional cell.", "The remaining notes are on the crystal's structure and ground state.", "In our tests on oxides, the gap in r²SCAN with a U missed measured ones by 0.5 eV on average, and was about as often too wide as too narrow.", "r²SCAN+U can choose the wrong magnetic order, or give one to a crystal that really has none."], "caution": "Some of these results are doubtful; see the notes after them.", "values": {"electron_mass_mₑ": "over 50", "electron_masses_by_direction_mₑ": {"along a": "over 50", "normal to the ab plane": "over 50", "along b": "over 50"}, "electron_density_of_states_mass_mₑ": 25, "effective_density_of_conduction_states_at_300_K_per_cm3": 3.2e+21, "conduction_bottom_at": "zone-boundary point k = (0.5, 0.5, 0)", "distance_to_the_next_conduction_band_of_its_spin_eV": 0.0, "hole_mass_mₑ": "over 50", "hole_masses_by_direction_mₑ": {"at 22° from the normal to the bc plane": "over 50", "at 4° from [10−1]": "over 50", "along b": "over 50"}, "hole_density_of_states_mass_mₑ": 27, "effective_density_of_valence_states_at_300_K_per_cm3": 3.6e+21, "valence_top_at": "zone-boundary point k = (0, 0.5, 0)", "distance_to_the_next_valence_band_of_its_spin_eV": 0.0}, "structure": {"cell": {"a": 5.584, "b": 8.425, "c": 13.915, "beta": 112.37}, "sites": [["Ba", "4e", 0.0625, 0.1409, 0.2827], ["Fe", "4e", 0.4227, 0.1576, 0.6081], ["P", "4e", 0.2029, 0.6898, 0.0154], ["P", "4e", 0.4161, 0.5488, 0.6594], ["O", "4e", 0.0643, 0.1667, 0.4817], ["O", "4e", 0.2116, 0.6722, 0.9077], ["O", "4e", 0.2835, 0.6279, 0.546], ["O", "4e", 0.2962, 0.0776, 0.8038], ["O", "4e", 0.2971, 0.6261, 0.7305], ["O", "4e", 0.3416, 0.1257, 0.1456], ["O", "4e", 0.406, 0.5869, 0.0973]], "relaxed_in": "r²SCAN+U (U = 2.5 eV on Fe)", "starting_structure": "a guess, made by putting other elements into another crystal's structure, and relaxing or resizing it with learned potentials"}, "ground_state": {"method": "r²SCAN+U", "program": "dft", "energy_above_hull_meV_per_atom": 0, "magnetic_order": "antiferromagnetic"}, "notes_on_the_results": {"notes": ["Electrons, whose edge lies at the zone-boundary point k = (0.5, 0.5, 0): 52 mₑ along a, 680 normal to the ab plane and 880 along b, with a harmonic mean of 140. Their density-of-states mass, with all bands and valleys, is 25.1 mₑ. At the edge's own wavevector, the next band of its spin lies 0.01 eV higher. Among the states within 0.1 eV of the edge, that vertical distance falls to zero.", "Holes, whose edge lies at the zone-boundary point k = (0, 0.5, 0): 64 mₑ at 22° from the normal to the bc plane, 140 at 4° from [10−1] and 30000 along b, with a harmonic mean of 130. Their density-of-states mass, with all bands and valleys, is 27.3 mₑ. At the edge's own wavevector, the next band of its spin lies 0.02 eV lower. Among the states within 0.1 eV of the edge, that vertical distance falls to zero.", "HSE06 puts the conduction bottom at zone-boundary point k = (0.5, 0, 0), so the electrons' masses may differ from these.", "The interpolation failed our checks on a uniform k-mesh of 96 points, so these masses are from one of 240, with any finer points near the band edges.", "A check of the slopes at some points suggests that the interpolation makes the holes about 11% too heavy."], "on_the_method": {"known_error": "We have no test on magnets or on bands as narrow as its electrons' and holes', whose masses depend strongly on the functional and the U, and whose real carriers often hop as small polarons."}}, "run_times": {"this_property": ["r²SCAN+U single point with band energies, 10 runs (44 atoms, 60 k-points, spin-polarised): from 64 s (bands at 1 k-point) to 9.4 min (bands at 320 k-points) on 16 vCPUs (AMD EPYC), summing to 49 min.", "BoltzTraP2, band interpolation and Boltzmann transport, 2 runs (44 atoms, 10 bands): 5 s (33 irreducible k-points) and 5 s (94 irreducible k-points) on 4 vCPUs (AMD EPYC).", "Together these used 13 vCPU-hours."]}}